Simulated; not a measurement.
{"formula": "Cu2CdGeSe2S2", "space_group": "C2", "property": "surface energy and band edges", "of": {"face": "(0 0 1)", "terminations": ["half a plane of Cd, with Se at 0.67 Å beneath it as cut", "half a plane of Cd, with Se at 0.67 Å beneath it as cut"]}, "method": {"name": "r²SCAN on a slab, with HSE06 for the band edges that are marked so", "program": "dft", "known_error": "In our tests on ten faces, ionisation energies were on average 0.4 eV off in HSE06 and 0.8 in r²SCAN, and up to 1.1 and 1.7 too low (MgO), and seven faces' affinities 0.3 and 0.4 eV off on average, and up to 0.9 and 1.2; the surface energy is untested."}, "notes": ["The cut leaves half of one plane on each side, and a face that ends in a whole plane can have very different values.", "The cut breaks 5.9 Cu–Se (2.44 Å), 2.9 Cd–S (2.56 Å) and 2.9 Cd–Se (2.65 Å) bonds per nm², for the two new faces together.", "The slab's two sides end in the same planes, but their atoms may lie differently, so its energy and stress are their means, and any pair of numbers has one for each.", "The slab is bare and stoichiometric. A learned potential (PET-OMat) chose its cut and starting positions, from which r²SCAN relaxed it, with its middle held. A reconstruction may have been missed.", "The remaining notes are on the crystal's structure and ground state.", "r²SCAN puts Cu's and Ag's filled d levels too high, so such a compound's gap is typically 0.6 to 1.1 eV too narrow, and can close."], "caution": "Some of these results are doubtful; see the notes after them.", "values": {"mean_surface_energy_J_per_m2": 0.53, "ionisation_energy_eV": [4.89, 4.83], "electron_affinity_eV": [4.45, 4.39], "ionisation_energy_hse06_eV": [5.43, 5.35], "electron_affinity_hse06_eV": [4.22, 4.15], "mean_tensile_surface_stress_averaged_over_directions_N_per_m": 0.0, "outer_atoms_move_out_from_slab_middle_A": [{"Cd": -1.2}, {"Cd": -1.08}]}, "structure": {"cell": {"a": 12.092, "b": 5.626, "c": 5.64, "beta": 117.02}, "sites": [["Cu", "4c", 0.2505, 0, 0.2798], ["Cd", "2a", 0, 0.4955, 0], ["Ge", "2b", 0, 0.015, 0.5], ["Se", "4c", 0.1381, 0.7775, 0.8663], ["S", "4c", 0.1313, 0.2344, 0.4021]], "relaxed_in": "r²SCAN", "starting_structure": "a calculated one from the Open Quantum Materials Database", "slab": {"atoms": 64, "thickness_A": 20.1, "surface_cell": {"a": 6.67, "b": 10.38, "gamma": 79.3}}}, "ground_state": {"method": "r²SCAN", "program": "dft", "energy_above_hull_meV_per_atom": 12, "magnetic_order": "none"}, "notes_on_the_results": {"notes": ["Relaxing moves Cd atoms by up to 1.3 Å, so the values are of a face that has rearranged, and may no longer end as it was cut.", "Another cut of this face gives 0.52 J/m²."]}, "run_times": {"this_property": ["The learned potential PET-OMat, first guess at the structure, which DFT may not use (8 atoms): 8 s on 4 vCPUs (Intel Xeon).", "The learned potential PET-OMat, screening and relaxations of candidate slabs, 4 runs (at most 128 atoms): from 52 s (1 face) to 6.2 min (15 faces) on 16 vCPUs, summing to 9.7 min.", "r²SCAN relaxation in a fixed cell, 8 runs (cell with vacuum): from 40 s (24 atoms, 16 k-points, 5 steps) to 3.7 min (64 atoms, 12 k-points, 6 steps) on 16 vCPUs (AMD EPYC), summing to 17 min.", "r²SCAN single point, 21 runs: from 20 s (16 atoms, 105 k-points) to 5.2 min (64 atoms, 54 k-points, cell with vacuum) on 16 vCPUs (AMD EPYC), summing to 33 min.", "r²SCAN single point, 4 runs: from 23 s (8 atoms, 175 k-points) to 34 s (8 atoms, 180 k-points) on 4 vCPUs (AMD EPYC), summing to 2.0 min.", "r²SCAN single point with band energies, 4 runs (cell with vacuum): from 73 s (32 atoms, 25 k-points, bands at 28 k-points) to 4.0 min (72 atoms, 10 k-points, bands at 18 k-points) on 16 vCPUs (AMD EPYC), summing to 12 min.", "r²SCAN single point with band energies (8 atoms, 5×5×5 k-mesh, bands at 1 k-point): 14 s on 4 vCPUs (AMD EPYC).", "HSE06 single point with band energies (8 atoms, 5×5×5 k-mesh, bands at 2 k-points): 43 s on 16 vCPUs (Intel Xeon 6975P-C).", "HSE06 single point, 2 runs (cell with vacuum): 5.0 min (24 atoms, 9 k-points) and 2.3 h (48 atoms, 6 k-points) on 16 vCPUs (AMD EPYC).", "HSE06 single point, 2 runs (48 atoms, 6 k-points, cell with vacuum): 31 to 36 min each on 32 vCPUs (AMD EPYC).", "Together these used 93 vCPU-hours.", "These runs were for 6 cuts of its faces together."]}}